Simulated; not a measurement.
{"formula": "CdIn2GeN4", "space_group": "I-42m", "property": "piezoelectric response", "method": {"name": "r²SCAN, from the Berry phases and stresses of strained cells, the Born charges and the vibrations at Γ, at 0 K", "program": "dft", "known_error": "In our tests of r²SCAN on three crystals like wurtzite, d₃₃ was 2 to 20% from the measured one, and a soft crystal's coefficients, or those whose electrons' and atoms' parts largely cancel, can be much further off."}, "notes": ["The coefficients are the independent ones of one domain, in Voigt's notation, with x along a and y in the plane of a and b. e is for a held strain, and d for a free crystal. Both change sign in the inverted crystal."], "caution": "The crystal's structure or ground state is in some doubt; see the notes after the results.", "values": {"largest_longitudinal_e_C_per_m2": 0.71, "largest_longitudinal_d_pC_per_N": 3.8, "largest_shear_d_pC_per_N": 6.9, "size_of_hydrostatic_d_pC_per_N": 0.0, "largest_longitudinal_g_mV_m_per_N": 31.9, "largest_thickness_coupling_k2_percent": 1.6, "largest_shear_thickness_coupling_k2_percent": 3.8, "largest_clamped_film_e31f_C_per_m2": 0.65, "largest_harvesting_figure_GPa": 3.8, "e_C_per_m2": {"e14": -0.65, "e36": -0.55}, "d_pC_per_N": {"d14": -6.9, "d36": -6.2}, "elastic_constants_GPa": {"C11": 211, "C12": 122, "C13": 128, "C33": 178, "C44": 95.0, "C66": 88.3}}, "structure": {"cell": {"a": 4.97, "c": 9.271}, "sites": [["Cd", "2a", 0, 0, 0], ["In", "4d", 0, 0.5, 0.25], ["Ge", "2b", 0, 0, 0.5], ["N", "8i", 0.2158, 0.2158, 0.3821]], "relaxed_in": "r²SCAN", "starting_structure": "a calculated one from the Alexandria database"}, "ground_state": {"method": "r²SCAN", "program": "dft", "energy_above_hull_meV_per_atom": 13, "magnetic_order": "none"}, "notes_on_the_results": {"notes": ["The longitudinal e is largest in size along (x, y, z) = (0.58, 0.58, 0.58), at −0.71 C/m². Of that, +0.97 comes from the electrons with the atoms held, and −1.68 from the atoms' shifts.", "A plate's most nearly longitudinal thickness vibration has a coupling k² of up to 1.6%, with the plate's normal along (x, y, z) = (0.58, 0.58, 0.57). Along it, the static permittivity with the cell held is 13.2, and the stiffness against stretching is 275 GPa. A shear thickness vibration's k² is up to 3.8%, with the normal along the lattice's [110]. Its motion is along (x, y, z) = (0.00, 0.00, 1.00), with an e of 0.65 C/m² in size and a stiffness at zero field of 95.0 GPa. The static permittivity along that normal is 12.9.", "In a film that its substrate holds in the plane, the transverse coefficient e₃₁,f, which is the charge on its faces for a stretch in the plane, is up to 0.65 C/m² in size, with the film's normal along a. With that normal, e₃₁,f is −0.65 C/m² for a stretch along (x, y, z) = (0.00, 0.71, 0.71), against +0.65 for one across that. Of the −0.65, +0.81 comes from the electrons with the atoms held, and −1.46 from the atoms' shifts, to which the vibration at 520 cm⁻¹ (88% N, by kinetic energy) gives −0.83. The harvesting figure e₃₁,f²/ε is up to 3.8 GPa, with the normal along a, where the film's relative permittivity is 12.9.", "In size, the largest longitudinal d is 3.8 pC/N, along (x, y, z) = (0.58, 0.58, 0.58). The largest voltage coefficient g of a plate with electrodes on its faces, which is d over the free crystal's permittivity, both along its normal, is 31.9 mV m/N, along (x, y, z) = (0.58, 0.58, 0.57). The largest shear coefficient of any cut is 6.9 pC/N in size, with the field along a, and the shear in the plane normal to the field. The crystal isn't polar, so an equal pressure on all sides gives no polarisation.", "The remaining notes are on the crystal's structure and ground state.", "In r²SCAN, a gap as narrow as this crystal's is often half the real one, or less."]}, "run_times": {"this_property": ["r²SCAN DFPT Γ-point phonons, permittivity and Born charges with their ground state (8 atoms, 400 k-points, further k-points of its own for the field's response): 52 s on 16 vCPUs (AMD EPYC).", "r²SCAN single point with Berry-phase polarisation, 3 runs (8 atoms, 9×9×9 k-mesh): 40 to 62 s each on 4 vCPUs (AMD EPYC), summing to 2.7 min.", "r²SCAN single point with Berry-phase polarisation, 2 runs (8 atoms, 9×9×9 k-mesh): 25 s each on 16 vCPUs (AMD EPYC).", "Together these used 38 vCPU-minutes."]}}